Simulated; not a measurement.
{"material": "amorphous Ca₂La₂O₅ on Si", "family": "amorphous insulators on silicon, germanium and other cubic channels", "design": {"channel": "Si", "host": "La", "guest": "Ca", "share": 0.5, "nitrogen": 0}, "what": "one periodic stack of amorphous Ca₂La₂O₅ and Si(001), with two interfaces", "formula": "Ca24La24O76Si88", "method": "A stack is periodic, with two abrupt interfaces on Si(001), and has no native oxide, interlayer, hydrogen or fixed charge. The insulator has just enough extra anions to take the electrons of the faces' cut bonds. The insulator was melted and quenched between the faces by the learned potential PET-MAD, with every mass set to 25 u, under restraints that keep the channel whole, its back bonds free of anions, the anions apart and the film unpolarised. Then r²SCAN relaxed it for up to about eight steps at one k-point, with the channel's inner planes held, and lined up the two sides by the potentials at their atoms. The insulator's edges are medians over 6 cells of the glass alone, which PET-MAD quenched and r²SCAN relaxed. They are from PBE0 with 1/ε∞ of exact exchange, in one snapshot of PET-MAD's zero-point and 300 K vibrations. The channel's edges are HSE06's at r²SCAN's lattice, with the valence edge raised as spin–orbit coupling raises r²SCAN's. The code is our DFT code, but for the channel's lattice and spin–orbit shift and the glass's ε∞, which are VASP's.", "check_against_measurements": {"summary": "This method failed its check, against internal photoemission from one group on 12 channels and photoemission from seven groups on silicon. Between channels, a change in the insulator's conduction edge over the channel's valence edge was 0.68 eV off (root mean square), where 0.5 was allowed and predicting no change gives 0.70. A change of insulator was 0.69 eV off for electrons, against 0.64, and 0.87 for holes, against 0.92. Without silica, both were about twice as far off as predicting no change. Against internal photoemission, the conduction edges of insulators other than silica lay 0.5 eV too low on silicon, on average, and 0.5 eV too high on germanium. Barriers for holes were 0.7 eV too high on average, and Al₂O₃'s and HfO₂'s on silicon 0.9 to 2.3 eV too high. Nine of the alloy channels weren't compared, SiGe among them. The channel's gap, which the barrier for electrons subtracts, is unchecked, as are the density, the permittivity and the bonds.", "properties": {}}, "caveats": ["The potential feels no long-range field, and it sets where the ions near the interface end up, and so the interface's dipole. Melting eight pairs again in r²SCAN moved their mean barriers by up to 0.7 eV, and the standard errors leave that out.", "A stack has a gap if r²SCAN gives it over 0.3 eV at its one k-point. The others are averaged in, and the mean is unsound if they are the majority.", "By our own rule, a cell is partly crystallised if its cations' strongest Bragg peak is over half a perfect crystal's. Glassy ones have 0.15 to 0.4 of it, and some lie between.", "The hybrid's gaps of these glasses can miss those of real films by about 2 eV either way. Silica's is 9.9 eV against a measured 8.9 (Afanas'ev and Stesmans, 2000)."], "against_photoemission": "This very pair wasn't compared. In the check's AlLaO₃ on Si, the insulator's conduction edge over the channel's valence edge is within 0.1 eV of one group's measured value, and the barrier for holes is 0.36 eV above what follows from that group's gap of the insulator. In the check's LaLuO₃ on Si, the insulator's conduction edge over the channel's valence edge is 0.12 eV below one group's measured value, and the barrier for holes is 0.21 eV above what follows from that group's gap of the insulator. In the check's LaScO₃ on Si, the insulator's conduction edge over the channel's valence edge is 0.18 eV below one group's measured value, and the barrier for holes is within 0.1 eV of what follows from that group's gap of the insulator. This design may miss by another amount.", "this_stack": {"electron_barrier_ev": 1.291, "hole_barrier_ev": 2.647, "r2scan_gap_at_one_k_point_ev": 1.265}, "mean_of_all_stacks": {"electron_barrier_ev": 1.718, "hole_barrier_ev": 2.22, "percent_with_a_gap": 100.0}, "partly_crystallised": false, "strongest_bragg_peak_of_the_cations": 0.217, "mean_atom_of_the_channel_faces": {"bonds_to_insulator_anions": 2.0, "bonds_to_insulator_cations": 0.0, "bonds_along_the_face": 0.0, "share_with_under_four_bonds": 0.0}, "largest_force_left_ev_angstrom": 0.368, "quench_ps": 14.1, "structure_from_learned_potential": {"lattice_angstrom": [[10.88, 0.0, 0.0], [0.0, 10.88, 0.0], [0.0, 0.0, 33.471]], "sites_fractional": [["Si", 0.9974, 0.969, 0.401], ["Si", 0.2732, 0.2683, 0.4101], ["Si", 0.967, 0.4921, 0.4104], ["Si", 0.2816, 0.7769, 0.4049], ["Si", 0.4851, 0.0004, 0.4031], ["Si", 0.7752, 0.2654, 0.4101], ["Si", 0.4931, 0.4715, 0.41], ["Si", 0.7728, 0.7818, 0.4067], ["Si", 0.1243, 0.383, 0.3724], ["Si", 0.3697, 0.133, 0.3636], ["Si", 0.1333, 0.8632, 0.3613], ["Si", 0.3861, 0.6213, 0.3698], ["Si", 0.6308, 0.3683, 0.3673], ["Si", 0.8831, 0.1246, 0.3678], ["Si", 0.6312, 0.8864, 0.3665], ["Si", 0.8688, 0.6289, 0.3664], ["Si", 0.0062, 0.2545, 0.3275], ["Si", 0.2497, 0.0022, 0.3236], ["Si", 0.9982, 0.744, 0.324], ["Si", 0.2509, 0.5025, 0.3281], ["Si", 0.5025, 0.2517, 0.3247], ["Si", 0.7544, 0.0071, 0.3252], ["Si", 0.5053, 0.7515, 0.327], ["Si", 0.7479, 0.5001, 0.3257], ["Si", 0.125, 0.125, 0.2844], ["Si", 0.375, 0.375, 0.2844], ["Si", 0.125, 0.625, 0.2844], ["Si", 0.375, 0.875, 0.2844], ["Si", 0.625, 0.125, 0.2844], ["Si", 0.875, 0.375, 0.2844], ["Si", 0.625, 0.625, 0.2844], ["Si", 0.875, 0.875, 0.2844], ["Si", 0.0, 0.0, 0.2438], ["Si", 0.25, 0.25, 0.2438], ["Si", 0.0, 0.5, 0.2438], ["Si", 0.25, 0.75, 0.2438], ["Si", 0.5, 0.0, 0.2438], ["Si", 0.75, 0.25, 0.2438], ["Si", 0.5, 0.5, 0.2438], ["Si", 0.75, 0.75, 0.2438], ["Si", 0.125, 0.375, 0.2032], ["Si", 0.375, 0.125, 0.2032], ["Si", 0.125, 0.875, 0.2032], ["Si", 0.375, 0.625, 0.2032], ["Si", 0.625, 0.375, 0.2032], ["Si", 0.875, 0.125, 0.2032], ["Si", 0.625, 0.875, 0.2032], ["Si", 0.875, 0.625, 0.2032], ["Si", 0.0, 0.25, 0.1625], ["Si", 0.25, 0.0, 0.1625], ["Si", 0.0, 0.75, 0.1625], ["Si", 0.25, 0.5, 0.1625], ["Si", 0.5, 0.25, 0.1625], ["Si", 0.75, 0.0, 0.1625], ["Si", 0.5, 0.75, 0.1625], ["Si", 0.75, 0.5, 0.1625], ["Si", 0.125, 0.125, 0.1219], ["Si", 0.375, 0.375, 0.1219], ["Si", 0.125, 0.625, 0.1219], ["Si", 0.375, 0.875, 0.1219], ["Si", 0.625, 0.125, 0.1219], ["Si", 0.875, 0.375, 0.1219], ["Si", 0.625, 0.625, 0.1219], ["Si", 0.875, 0.875, 0.1219], ["Si", 0.999, 1.0, 0.0823], ["Si", 0.2498, 0.2486, 0.0801], ["Si", 0.0011, 0.4985, 0.0786], ["Si", 0.2518, 0.7478, 0.0796], ["Si", 0.5006, 0.9987, 0.0797], ["Si", 0.7487, 0.2502, 0.0796], ["Si", 0.5005, 0.499, 0.0807], ["Si", 0.7548, 0.7447, 0.0812], ["Si", 0.1259, 0.3712, 0.0372], ["Si", 0.3703, 0.1188, 0.0382], ["Si", 0.1188, 0.8736, 0.0412], ["Si", 0.3808, 0.623, 0.0378], ["Si", 0.6199, 0.3729, 0.0381], ["Si", 0.8752, 0.1206, 0.0403], ["Si", 0.6321, 0.8707, 0.0414], ["Si", 0.8726, 0.62, 0.0367], ["Si", 0.0148, 0.2231, 0.9983], ["Si", 0.2192, 0.0141, 0.9985], ["Si", 0.9809, 0.7677, 0.9982], ["Si", 0.2758, 0.4728, 0.9969], ["Si", 0.4764, 0.2606, 0.9976], ["Si", 0.7731, 0.9731, 0.9999], ["Si", 0.5309, 0.737, 0.9978], ["Si", 0.7225, 0.5168, 0.9959], ["O", 0.1741, 0.0908, 0.7561], ["O", 0.8716, 0.3783, 0.4224], ["La", 0.7503, 0.2559, 0.8262], ["O", 0.8939, 0.9187, 0.5257], ["O", 0.7308, 0.0879, 0.8693], ["La", 0.1227, 0.5523, 0.5797], ["Ca", 0.6021, 0.7555, 0.7445], ["O", 0.5638, 0.5588, 0.7408], ["O", 0.6653, 0.5482, 0.6326], ["O", 0.891, 0.3856, 0.7355], ["La", 0.077, 0.4666, 0.7131], ["O", 0.2497, 0.9883, 0.617], ["O", 0.8876, 0.8523, 0.8766], ["O", 0.523, 0.2052, 0.9552], ["Ca", 0.8975, 0.7367, 0.4929], ["La", 0.7474, 0.5199, 0.8845], ["Ca", 0.8092, 0.9206, 0.7452], ["Ca", 0.817, 0.0259, 0.6356], ["O", 0.9523, 0.2577, 0.9563], ["O", 0.2474, 0.2108, 0.4541], ["O", 0.072, 0.0179, 0.4396], ["O", 0.477, 0.8063, 0.9591], ["O", 0.362, 0.1517, 0.885], ["O", 0.1218, 0.1225, 0.9854], ["O", 0.9274, 0.9911, 0.6935], ["O", 0.968, 0.8648, 0.785], ["Ca", 0.9195, 0.0116, 0.8348], ["O", 0.4424, 0.5457, 0.8491], ["La", 0.9601, 0.3, 0.6253], ["O", 0.2892, 0.4415, 0.6983], ["La", 0.9747, 0.1873, 0.7506], ["O", 0.612, 0.9945, 0.6392], ["La", 0.8367, 0.4095, 0.5098], ["O", 0.7633, 0.6103, 0.5262], ["Ca", 0.7151, 0.9049, 0.9036], ["O", 0.1328, 0.0356, 0.5217], ["La", 0.9671, 0.7612, 0.673], ["O", 0.0533, 0.7272, 0.9581], ["O", 0.2285, 0.4609, 0.5257], ["La", 0.1915, 0.2557, 0.5362], ["O", 0.6132, 0.342, 0.8818], ["Ca", 0.2963, 0.7994, 0.6422], ["O", 0.9838, 0.2584, 0.5155], ["La", 0.5867, 0.1533, 0.691], ["Ca", 0.5476, 0.4462, 0.796], ["Ca", 0.0698, 0.8827, 0.908], ["O", 0.9434, 0.5432, 0.6618], ["La", 0.3238, 0.2705, 0.7457], ["O", 0.3739, 0.3089, 0.8135], ["O", 0.3626, 0.9416, 0.7993], ["O", 0.2381, 0.5322, 0.9547], ["La", 0.9251, 0.0792, 0.4886], ["O", 0.9891, 0.5573, 0.4535], ["O", 0.382, 0.8898, 0.4114], ["La", 0.4436, 0.0383, 0.5939], ["La", 0.6082, 0.7787, 0.6429], ["O", 0.4594, 0.8184, 0.5987], ["O", 0.089, 0.2669, 0.6845], ["O", 0.9713, 0.2185, 0.8181], ["O", 0.8467, 0.8154, 0.6204], ["Ca", 0.4423, 0.0109, 0.9281], ["O", 0.3612, 0.1278, 0.6924], ["O", 0.7692, 0.7239, 0.7061], ["O", 0.2555, 0.95, 0.9563], ["La", 0.7374, 0.2325, 0.9317], ["Ca", 0.8175, 0.6177, 0.593], ["La", 0.3826, 0.7517, 0.8463], ["Ca", 0.0454, 0.2431, 0.8954], ["La", 0.1354, 0.0511, 0.6736], ["O", 0.7125, 0.0246, 0.959], ["O", 0.1368, 0.3871, 0.7728], ["O", 0.7602, 0.4527, 0.9542], ["O", 0.6864, 0.822, 0.8011], ["O", 0.2755, 0.6722, 0.7827], ["O", 0.7334, 0.2172, 0.4541], ["La", 0.2733, 0.0023, 0.4741], ["Ca", 0.0939, 0.5725, 0.907], ["O", 0.5413, 0.2853, 0.7424], ["O", 0.4492, 0.7714, 0.6916], ["O", 0.3871, 0.3657, 0.4206], ["O", 0.8893, 0.8754, 0.4207], ["O", 0.2369, 0.7623, 0.4506], ["La", 0.4064, 0.3514, 0.8926], ["Ca", 0.6007, 0.6517, 0.492], ["O", 0.2218, 0.7408, 0.8896], ["O", 0.862, 0.3361, 0.8813], ["O", 0.8775, 0.8722, 0.9833], ["O", 0.9262, 0.4535, 0.5739], ["Ca", 0.3802, 0.9459, 0.7275], ["O", 0.1822, 0.85, 0.7005], ["La", 0.2479, 0.1152, 0.8299], ["O", 0.9375, 0.5837, 0.8634], ["Ca", 0.17, 0.5973, 0.4819], ["O", 0.069, 0.6986, 0.5316], ["O", 0.0954, 0.0507, 0.8704], ["O", 0.6285, 0.6302, 0.9819], ["Ca", 0.3039, 0.3019, 0.6486], ["O", 0.5485, 0.4954, 0.4543], ["O", 0.4989, 0.0611, 0.4471], ["Ca", 0.3712, 0.6102, 0.725], ["La", 0.5846, 0.9951, 0.8125], ["La", 0.0553, 0.9022, 0.5724], ["O", 0.1158, 0.733, 0.6187], ["O", 0.3773, 0.3673, 0.9823], ["Ca", 0.9868, 0.4224, 0.8246], ["O", 0.6542, 0.3232, 0.5334], ["O", 0.5238, 0.8965, 0.8735], ["O", 0.788, 0.0934, 0.7802], ["O", 0.7588, 0.2494, 0.6467], ["Ca", 0.867, 0.7325, 0.823], ["Ca", 0.1606, 0.8521, 0.7694], ["Ca", 0.277, 0.7398, 0.9562], ["O", 0.1592, 0.4019, 0.8706], ["Ca", 0.6313, 0.3538, 0.6026], ["O", 0.9984, 0.0901, 0.6124], ["Ca", 0.2589, 0.4864, 0.818], ["La", 0.7357, 0.4983, 0.6999], ["O", 0.3923, 0.135, 0.5257], ["La", 0.5244, 0.2496, 0.4854], ["O", 0.1673, 0.3418, 0.6004], ["O", 0.4794, 0.2366, 0.6227], ["O", 0.7456, 0.4708, 0.8175], ["O", 0.5817, 0.9725, 0.7371], ["O", 0.7213, 0.7361, 0.449]]}, "structure_after_r2scan": {"lattice_angstrom": [[10.88, 0.0, 0.0], [0.0, 10.88, 0.0], [0.0, 0.0, 33.471]], "sites_fractional": [["Si", 0.9932, 0.9687, 0.4007], ["Si", 0.2684, 0.2711, 0.4093], ["Si", 0.9619, 0.4935, 0.4107], ["Si", 0.2795, 0.7757, 0.406], ["Si", 0.4821, 0.9992, 0.403], ["Si", 0.7722, 0.2646, 0.4093], ["Si", 0.4918, 0.4694, 0.4092], ["Si", 0.7685, 0.782, 0.4063], ["Si", 0.1212, 0.386, 0.3724], ["Si", 0.3662, 0.1322, 0.3638], ["Si", 0.1313, 0.8623, 0.3621], ["Si", 0.3847, 0.6214, 0.3702], ["Si", 0.6286, 0.3672, 0.3667], ["Si", 0.8809, 0.1242, 0.3673], ["Si", 0.6288, 0.8875, 0.3661], ["Si", 0.866, 0.6293, 0.3663], ["Si", 0.0051, 0.2546, 0.3274], ["Si", 0.2481, 0.0002, 0.3238], ["Si", 0.9974, 0.7434, 0.3241], ["Si", 0.2505, 0.5025, 0.328], ["Si", 0.5003, 0.2498, 0.3245], ["Si", 0.7535, 0.0063, 0.3247], ["Si", 0.5039, 0.7513, 0.3269], ["Si", 0.7472, 0.4993, 0.3253], ["Si", 0.125, 0.125, 0.2844], ["Si", 0.375, 0.375, 0.2844], ["Si", 0.125, 0.625, 0.2844], ["Si", 0.375, 0.875, 0.2844], ["Si", 0.625, 0.125, 0.2844], ["Si", 0.875, 0.375, 0.2844], ["Si", 0.625, 0.625, 0.2844], ["Si", 0.875, 0.875, 0.2844], ["Si", 0.0, 0.0, 0.2438], ["Si", 0.25, 0.25, 0.2438], ["Si", 0.0, 0.5, 0.2438], ["Si", 0.25, 0.75, 0.2438], ["Si", 0.5, 0.0, 0.2438], ["Si", 0.75, 0.25, 0.2438], ["Si", 0.5, 0.5, 0.2438], ["Si", 0.75, 0.75, 0.2438], ["Si", 0.125, 0.375, 0.2032], ["Si", 0.375, 0.125, 0.2032], ["Si", 0.125, 0.875, 0.2032], ["Si", 0.375, 0.625, 0.2032], ["Si", 0.625, 0.375, 0.2032], ["Si", 0.875, 0.125, 0.2032], ["Si", 0.625, 0.875, 0.2032], ["Si", 0.875, 0.625, 0.2032], ["Si", 0.0, 0.25, 0.1625], ["Si", 0.25, 0.0, 0.1625], ["Si", 0.0, 0.75, 0.1625], ["Si", 0.25, 0.5, 0.1625], ["Si", 0.5, 0.25, 0.1625], ["Si", 0.75, 0.0, 0.1625], ["Si", 0.5, 0.75, 0.1625], ["Si", 0.75, 0.5, 0.1625], ["Si", 0.125, 0.125, 0.1219], ["Si", 0.375, 0.375, 0.1219], ["Si", 0.125, 0.625, 0.1219], ["Si", 0.375, 0.875, 0.1219], ["Si", 0.625, 0.125, 0.1219], ["Si", 0.875, 0.375, 0.1219], ["Si", 0.625, 0.625, 0.1219], ["Si", 0.875, 0.875, 0.1219], ["Si", 0.9991, 0.0004, 0.083], ["Si", 0.2476, 0.2513, 0.0801], ["Si", 0.0009, 0.4995, 0.0794], ["Si", 0.2522, 0.748, 0.0804], ["Si", 0.5008, 0.9991, 0.0801], ["Si", 0.7484, 0.2504, 0.0806], ["Si", 0.4996, 0.4992, 0.0808], ["Si", 0.752, 0.7481, 0.0817], ["Si", 0.1229, 0.3754, 0.0365], ["Si", 0.3699, 0.1202, 0.0396], ["Si", 0.1196, 0.8731, 0.0428], ["Si", 0.3802, 0.6262, 0.0383], ["Si", 0.6193, 0.3705, 0.0391], ["Si", 0.8752, 0.1227, 0.0419], ["Si", 0.6308, 0.8735, 0.0407], ["Si", 0.8724, 0.6229, 0.0391], ["Si", 0.0119, 0.2239, 0.9991], ["Si", 0.2178, 0.016, 0.0012], ["Si", 0.981, 0.7689, 0.0006], ["Si", 0.275, 0.4793, 0.9972], ["Si", 0.4729, 0.2616, 0.9986], ["Si", 0.7763, 0.9774, 0.0009], ["Si", 0.5309, 0.7356, 0.998], ["Si", 0.7248, 0.5168, 0.9998], ["O", 0.1224, 0.0792, 0.7576], ["O", 0.8678, 0.3779, 0.4214], ["La", 0.7342, 0.2782, 0.8289], ["O", 0.8759, 0.9238, 0.5264], ["O", 0.7093, 0.1094, 0.8722], ["La", 0.0994, 0.5547, 0.5828], ["Ca", 0.566, 0.7634, 0.7435], ["O", 0.5093, 0.565, 0.7473], ["O", 0.6343, 0.5366, 0.6335], ["O", 0.8585, 0.392, 0.7392], ["La", 0.0443, 0.4612, 0.7107], ["O", 0.2335, 0.9951, 0.6212], ["O", 0.8429, 0.8527, 0.8775], ["O", 0.5127, 0.2083, 0.955], ["Ca", 0.8784, 0.7394, 0.4952], ["La", 0.7589, 0.5376, 0.8917], ["Ca", 0.7725, 0.9285, 0.7454], ["Ca", 0.7899, 0.0164, 0.6314], ["O", 0.9485, 0.2513, 0.9565], ["O", 0.239, 0.2168, 0.4535], ["O", 0.0656, 0.0208, 0.4394], ["O", 0.4806, 0.7991, 0.9578], ["O", 0.3184, 0.1872, 0.883], ["O", 0.1222, 0.1255, 0.9885], ["O", 0.8913, 0.9886, 0.693], ["O", 0.9251, 0.8665, 0.7863], ["Ca", 0.8877, 0.0158, 0.8357], ["O", 0.4041, 0.5744, 0.8565], ["La", 0.9332, 0.2925, 0.6216], ["O", 0.2597, 0.4619, 0.6933], ["La", 0.9403, 0.1911, 0.7505], ["O", 0.5845, 0.9818, 0.6328], ["La", 0.8212, 0.4126, 0.5085], ["O", 0.7419, 0.6113, 0.5263], ["Ca", 0.6755, 0.9198, 0.9054], ["O", 0.125, 0.0343, 0.5216], ["La", 0.9282, 0.7572, 0.673], ["O", 0.049, 0.7245, 0.9601], ["O", 0.2105, 0.4692, 0.5284], ["La", 0.1777, 0.2633, 0.5346], ["O", 0.6008, 0.3774, 0.8835], ["Ca", 0.2684, 0.8038, 0.6441], ["O", 0.9698, 0.2595, 0.5157], ["La", 0.5576, 0.1413, 0.6823], ["Ca", 0.5361, 0.5031, 0.8106], ["Ca", 0.0321, 0.8771, 0.9071], ["O", 0.9209, 0.5411, 0.658], ["La", 0.3429, 0.3202, 0.7416], ["O", 0.3895, 0.3461, 0.8088], ["O", 0.3333, 0.9745, 0.8007], ["O", 0.2465, 0.5337, 0.953], ["La", 0.9147, 0.0803, 0.4878], ["O", 0.9788, 0.5574, 0.4544], ["O", 0.3812, 0.8877, 0.4122], ["La", 0.4168, 0.027, 0.5888], ["La", 0.5768, 0.7669, 0.6404], ["O", 0.4215, 0.8076, 0.5967], ["O", 0.049, 0.2646, 0.6835], ["O", 0.9561, 0.2267, 0.8191], ["O", 0.8078, 0.8036, 0.6208], ["Ca", 0.4033, 0.0476, 0.9223], ["O", 0.3304, 0.1459, 0.6984], ["O", 0.7299, 0.7265, 0.7063], ["O", 0.2545, 0.9555, 0.9587], ["La", 0.7285, 0.2416, 0.9328], ["Ca", 0.7905, 0.6063, 0.5945], ["La", 0.3501, 0.7811, 0.8463], ["Ca", 0.0373, 0.245, 0.8951], ["La", 0.1042, 0.0498, 0.676], ["O", 0.7218, 0.0341, 0.9601], ["O", 0.1297, 0.3975, 0.7723], ["O", 0.7707, 0.4535, 0.9587], ["O", 0.6434, 0.828, 0.8027], ["O", 0.2516, 0.6982, 0.7861], ["O", 0.7309, 0.2176, 0.4537], ["La", 0.2645, 0.007, 0.4732], ["Ca", 0.0952, 0.5775, 0.9075], ["O", 0.5417, 0.321, 0.7155], ["O", 0.4239, 0.7819, 0.692], ["O", 0.3857, 0.364, 0.42], ["O", 0.8848, 0.8751, 0.4206], ["O", 0.2369, 0.7622, 0.4522], ["La", 0.3864, 0.3797, 0.8949], ["Ca", 0.5852, 0.6538, 0.4896], ["O", 0.1991, 0.7559, 0.8919], ["O", 0.8558, 0.3478, 0.8829], ["O", 0.8815, 0.8762, 0.9855], ["O", 0.9069, 0.4525, 0.5724], ["Ca", 0.3459, 0.9613, 0.7309], ["O", 0.1575, 0.8482, 0.7034], ["La", 0.2052, 0.1441, 0.8246], ["O", 0.9418, 0.5985, 0.8645], ["Ca", 0.1543, 0.6061, 0.4847], ["O", 0.0467, 0.6987, 0.5338], ["O", 0.0727, 0.0457, 0.8679], ["O", 0.629, 0.6263, 0.9845], ["Ca", 0.2784, 0.2981, 0.6473], ["O", 0.5481, 0.49, 0.4538], ["O", 0.4986, 0.0586, 0.4471], ["Ca", 0.3239, 0.6358, 0.7255], ["La", 0.5557, 0.0121, 0.8121], ["La", 0.0409, 0.9047, 0.572], ["O", 0.0874, 0.7425, 0.62], ["O", 0.3757, 0.3712, 0.9848], ["Ca", 0.976, 0.4346, 0.8244], ["O", 0.6411, 0.3204, 0.533], ["O", 0.4881, 0.928, 0.8747], ["O", 0.7566, 0.1051, 0.7831], ["O", 0.7323, 0.2308, 0.6397], ["Ca", 0.8256, 0.7307, 0.823], ["Ca", 0.118, 0.8665, 0.7705], ["Ca", 0.2751, 0.7494, 0.9548], ["O", 0.1511, 0.4073, 0.8689], ["Ca", 0.6014, 0.3444, 0.6008], ["O", 0.9762, 0.0794, 0.6128], ["Ca", 0.245, 0.5039, 0.8167], ["La", 0.6826, 0.4874, 0.7034], ["O", 0.3797, 0.1333, 0.5227], ["La", 0.5182, 0.2483, 0.4838], ["O", 0.1436, 0.3382, 0.5997], ["O", 0.4486, 0.2229, 0.6201], ["O", 0.7415, 0.505, 0.822], ["O", 0.5502, 0.9853, 0.7384], ["O", 0.7137, 0.7369, 0.4485]]}, "definitions": "The barrier for holes is the channel's valence edge less the insulator's, and that for electrons is the insulator's conduction edge less the channel's. By our own rule, the glass's valence edge passes over one filled level for every 20 anions, which in oxides usually puts it 0.2 to 0.7 eV under the highest, and with nitrogen can put it further. Its conduction edge passes over up to as many empty levels that are spread over fewer than ten atoms.", "run_times": ["r²SCAN and HSE06 on the channel's crystal in our DFT code (8 atoms): 26 s on 16 vCPUs (Intel Xeon).", "melt, quench and vibrations of the glass with PET-MAD, 6 runs (99 atoms): 1,906 to 2,664 s each on 4 vCPUs (AMD EPYC).", "r²SCAN relaxation of the glass in our DFT code, 6 runs (99 atoms): 201 to 595 s each on 16 vCPUs (AMD EPYC).", "levels of the glass in our DFT code, once with HSE06 and twice with dielectric-dependent PBE0, 6 runs (99 atoms): 333 to 953 s each on 16 vCPUs (AMD EPYC, Intel Xeon).", "melt and quench of the insulator on the channel with PET-MAD, 10 runs (212 atoms): 420 to 1,772 s each on 16 vCPUs (AMD EPYC, Intel Xeon).", "r²SCAN relaxation of the stack in our DFT code, 10 runs (212 atoms): 165 to 870 s each on 16 vCPUs (AMD EPYC, Intel Xeon)."]}